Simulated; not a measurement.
{"formula": "Rh6BSb2", "space_group": "C2/m", "property": "optical response and colour of a metal", "method": {"name": "r²SCAN", "program": "dft", "known_error": "In our tests on 21 metals, its reflectance near 633 nm missed the measured one by 4 percentage points in the median, but by 19 to 28 in copper, TiN and AuAl₂, and in an earlier test by 38 in VN."}, "notes": ["The spectrum is that of independent particles, without local fields or spin–orbit coupling. The free electrons' damping isn't calculated, but taken as 0.1 eV. The transitions between bands are smeared by 0.1 eV, and their lifetimes, which would smooth peaks and dips, are left out.", "A reflectance is a flat surface's at normal incidence, and the colour is that of its mirror reflection in daylight. They and ε are means over polarisations. The film is free-standing and has that mean ε, and the sunlight is AM1.5G. The sphere is far smaller than the wavelength, and a value for a range is a mean over photon energy.", "The lowest plasmon is taken as the first energy at which ε₁ rises through zero with an ε₂ under 2, or under 5 if that zero is sharp. The strongest peak of energy loss can lie far higher. Over 8 eV ε₁ often grazes zero, so the plasmon can be many eV wide, and another zero could have counted. Its energy hasn't been tested against measurement."], "values": {"unscreened_plasma_energy_of_free_electrons_eV": 2.46, "least_unscreened_plasma_energy_over_polarisations_eV": 2.35, "polarisation_of_plasmon_and_onset": "in the direction in which the crystal conducts best", "lowest_plasmon_eV": 21.91, "interband_onset_eV": null, "reflectance_percent": {"450 nm": 59, "550 nm": 64, "633 nm": 67, "650 nm": 67}, "permittivity_at_633_nm": {"ε1": -6.3, "ε2": 39}, "interband_ε2": {"0.5 eV": 25, "0.75 eV": 33, "1 eV": 25, "1.25 eV": 35, "1.5 eV": 51, "2 eV": 37, "3 eV": 16, "5 eV": 9.3}, "plasmonic_quality_−ε1/ε2_at_633_nm": 0.16, "colour_CIELAB": {"L*": 84, "a*": 1, "b*": 4, "C*": 5}, "sunlight_absorbed_by_an_opaque_piece_percent": 39, "daylight_through_a_10_nm_film_percent": 14, "width_of_hyperbolic_range_eV": 0.0, "absorption_of_a_small_sphere_in_water_um2_per_um3": {"400 to 700 nm": 12, "700 to 1350 nm": 2.1}, "mean_interband_ε2_from_800_to_2500_nm": 34}, "structure": {"cell": {"a": 9.858, "b": 5.684, "c": 5.687, "beta": 125.01}, "sites": [["Rh", "4i", 0.2541, 0, 0.1997], ["Rh", "8j", 0.0255, 0.2551, 0.2806], ["B", "2a", 0, 0, 0], ["Sb", "4i", 0.2492, 0, 0.7401]], "relaxed_in": "r²SCAN", "starting_structure": "a calculated one from the Alexandria database"}, "ground_state": {"method": "r²SCAN", "program": "dft", "energy_above_hull_meV_per_atom": 0, "magnetic_order": "none"}, "notes_on_the_results": {"notes": ["The free electrons' plasma energy is 2.46 eV (2.6 along b, 2.4 at 16° from c and 2.4 at 51° from a). The plasmon is given for light polarised in the direction in which the crystal conducts best. That polarisation's ε₁ first rises through zero at 0.36 eV, but with an ε₂ of 32 that is too damped to count as a plasmon. The lowest zero that is sharp, or has little loss, is the plasmon at 21.91 eV.", "Up to 8 eV, the mean ε₂ of the transitions between bands has local peaks of 34 at 0.7 eV and 55 at 1.6 eV. For light polarised in the direction in which the crystal conducts best, the ε₂ of the transitions between bands is already over 1 at 0.3 eV, the lowest energy that is looked at, so no onset is given. A clear window, in which it stays under 1 just above the plasmon, is looked for only where the plasmon lies under 5 eV.", "At 633 nm, depending on the polarisation, the reflectance runs from 65 to 68%, a contrast of 3 points.", "The absorption of a small sphere of it in water has no strong, clear peak between 0.5 and 5 eV, but rises to 49 μm² per μm³ by 5 eV. The sphere's plasmon needs ε₁ near −3.5 and a small ε₂.", "From 5.27 eV to 5.57 eV, ε₁ is negative for one polarisation and positive for another, and that is the widest of several such stretches. But to count as hyperbolic it has to be larger in size than ε₂ in both, and no such range is 0.05 eV wide. Within that stretch it comes nearest at 5.41 eV, where ε is −0.38 + 8.1i nearly perpendicular to the bc plane and 0.36 + 7.8i along b."]}, "run_times": {"this_property": ["r²SCAN single point with independent-particle optics (9 atoms, 480 k-points, 71 empty bands, k·p interpolation between the k-points): 80 min on 4 vCPUs (AMD EPYC)."]}}